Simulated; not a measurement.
{"formula": "Hf3Cu4Ge2", "space_group": "P-62m", "property": "shifts of the vibrations at Γ with pressure", "method": {"name": "harmonic modes at Γ, from force constants by perturbation theory in r²SCAN, in cells with 2% less and more volume, with the shape and atoms relaxed", "program": "The DFT code, with our own scripts for the modes and their slopes", "known_error": "In our only test on a metal, Sb, the slope was nearly twice the measured one, while in 14 insulators without moments, half of 62 measured slopes, all under 10 cm⁻¹ per GPa, were met within 0.4."}, "notes": ["A Grüneisen parameter is −d ln ν/d ln V, and a slope is that times the frequency over the bulk modulus, both at zero pressure and 0 K.", "In our tests, two codes' Grüneisen parameters differed by up to 0.15 for lines above 170 cm⁻¹, and mostly by up to 0.4 for those from 90 to 150, and none under 90 was compared. For a line near 90 cm⁻¹ that pressure softens fast, they were −5.9 and −4.4.", "In our tests on 20 non-magnetic metals in r²SCAN, 1.5 times the k-points along each axis changed the highest line's Grüneisen parameter by 3% or less in 18, and by 10 and 14% in the other two.", "The k-points can move a metal's low modes far: in our tests a denser mesh raised one by half in one metal, and made a large imaginary one real in another.", "The values leave out spin–orbit coupling."], "caution": "Some of these results are doubtful; see the notes after them.", "structure": {"cell": {"a": 6.338, "c": 3.981}, "sites": [["Hf", "3f", 0.4102, 0, 0], ["Cu", "1a", 0, 0, 0], ["Cu", "3g", 0.7607, 0, 0.5], ["Ge", "2d", "1/3", "2/3", 0.5]], "relaxed_in": "r²SCAN", "starting_structure": "a calculated one from the Materials Project"}, "values": {"highest_mode_slope_cm-1_per_GPa": 2.8, "highest_mode_gruneisen_parameter": 1.75, "least_gruneisen_parameter_of_modes_from_50_cm-1": 1.55, "modes": [{"frequency_cm-1": 89, "symmetry": "A2″", "allowed_in": "infrared", "gruneisen_parameter": 2.5, "slope_cm-1_per_GPa": 1.5, "kinetic_energy_and_motion": "Cu 73%, Hf 21%"}, {"frequency_cm-1": 105, "symmetry": "E′", "allowed_in": "Raman and infrared", "gruneisen_parameter": 1.6, "slope_cm-1_per_GPa": 1.1, "kinetic_energy_and_motion": "Hf 82%"}, {"frequency_cm-1": 108, "symmetry": "A1′", "allowed_in": "Raman", "gruneisen_parameter": 1.7, "slope_cm-1_per_GPa": 1.2, "kinetic_energy_and_motion": "Hf 99%"}, {"frequency_cm-1": 124, "symmetry": "E″", "allowed_in": "Raman", "gruneisen_parameter": 2.3, "slope_cm-1_per_GPa": 1.8, "kinetic_energy_and_motion": "Hf 78%, Cu 22%"}, {"frequency_cm-1": 135, "symmetry": "E′", "allowed_in": "Raman and infrared", "gruneisen_parameter": 2.0, "slope_cm-1_per_GPa": 1.8, "kinetic_energy_and_motion": "Cu 64%, Ge 23%"}, {"frequency_cm-1": 138, "symmetry": "E″", "allowed_in": "Raman", "gruneisen_parameter": 2.4, "slope_cm-1_per_GPa": 2.1, "kinetic_energy_and_motion": "Cu 78%, Hf 22%"}, {"frequency_cm-1": 150, "symmetry": "E′", "allowed_in": "Raman and infrared", "gruneisen_parameter": 1.8, "slope_cm-1_per_GPa": 1.8, "kinetic_energy_and_motion": "Cu 59%, Hf 26%"}, {"frequency_cm-1": 151, "symmetry": "A2′", "allowed_in": "neither Raman nor infrared", "gruneisen_parameter": 1.8, "slope_cm-1_per_GPa": 1.7, "kinetic_energy_and_motion": "Cu 52%, Hf 48%"}, {"frequency_cm-1": 164, "symmetry": "A2′", "allowed_in": "neither Raman nor infrared", "gruneisen_parameter": 2.0, "slope_cm-1_per_GPa": 2.1, "kinetic_energy_and_motion": "Hf 52%, Cu 48%"}, {"frequency_cm-1": 207, "symmetry": "A1′", "allowed_in": "Raman", "gruneisen_parameter": 2.39, "slope_cm-1_per_GPa": 3.2, "kinetic_energy_and_motion": "Cu 99%"}, {"frequency_cm-1": 210, "symmetry": "E′", "allowed_in": "Raman and infrared", "gruneisen_parameter": 1.71, "slope_cm-1_per_GPa": 2.3, "kinetic_energy_and_motion": "Cu 76%"}, {"frequency_cm-1": 218, "symmetry": "A1″", "allowed_in": "neither Raman nor infrared", "gruneisen_parameter": 1.55, "slope_cm-1_per_GPa": 2.2, "kinetic_energy_and_motion": "Ge 100%"}, {"frequency_cm-1": 230, "symmetry": "E′", "allowed_in": "Raman and infrared", "gruneisen_parameter": 1.9, "slope_cm-1_per_GPa": 2.8, "kinetic_energy_and_motion": "Ge 64%, Cu 28%; stretches Cu–Ge"}, {"frequency_cm-1": 240, "symmetry": "A2″", "allowed_in": "infrared", "gruneisen_parameter": 1.9, "slope_cm-1_per_GPa": 3.0, "kinetic_energy_and_motion": "Cu 80%, Ge 16%"}, {"frequency_cm-1": 241, "symmetry": "E′", "allowed_in": "Raman and infrared", "gruneisen_parameter": 1.83, "slope_cm-1_per_GPa": 2.9, "kinetic_energy_and_motion": "Ge 63%, Cu 36%; stretches Cu–Ge"}, {"frequency_cm-1": 250, "symmetry": "A2″", "allowed_in": "infrared", "gruneisen_parameter": 1.75, "slope_cm-1_per_GPa": 2.8, "kinetic_energy_and_motion": "Ge 62%, Cu 20%, Hf 18%"}], "bulk_modulus_GPa": 154, "percent_change_of_axes_for_1_percent_of_volume": {"a": 0.35, "c": 0.29}}, "ground_state": {"method": "r²SCAN", "program": "dft", "energy_above_hull_meV_per_atom": 0, "magnetic_order": "none"}, "notes_on_the_results": {"notes": ["If it's really a metal, free electrons largely hide the infrared lines.", "A separate calculation of its harmonic spectrum, by frozen waves, found no imaginary mode at its own wavevectors."]}, "run_times": {"this_property": ["r²SCAN relaxation in a fixed cell, 5 runs (9 atoms, 832 k-points): from 13 s (1 step) to 23 s (3 steps) on 16 vCPUs (AMD EPYC), summing to 88 s.", "r²SCAN DFPT Γ-point phonons with their ground state, 3 runs (9 atoms, 832 k-points): 26 to 31 min each on 16 vCPUs (AMD EPYC), summing to 86 min.", "Together these used 23 vCPU-hours."]}}